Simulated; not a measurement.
{"fragment": "ring-C6", "formula": "C6", "abbreviations": {"ring-C6": "a ring of bare carbon atoms, C6"}, "face": "CoAl(110)", "about": "Part of a survey of atoms and small clusters of C, B, Si and P, some with N or O, which a precursor or co-reactant might leave in the thermal atomic layer deposition of CoAl on itself. The slab was cut from the crystal at rev-vdW-DF2's lattice (a = 2.839 Å), and is 6.2 Å thick, with its lowest 50% of atoms held and Al and Co outermost. It's the face that NiAl and RhAl have lowest in rev-vdW-DF2, and its surface energy is 5% above that of CoAl's own lowest, (210), at the middle of the film's range of chemical potentials. In rev-vdW-DF2's tests of this slab with Cl, CO and an adatom, a finer k-mesh than the energies' moved an energy of adsorption by up to 0.02 eV (0.8%), a wider cell (where the site was the same) by 0.006 eV (0.3%), and more held layers by 0.04 eV (1.9%), where the percentages are of those energies' mean size. The clean slab has no moment in rev-vdW-DF2, but r²SCAN+rVV10 has a magnetic state that is 41 meV an atom lower, which isn't used.", "method": "Plane-wave PAW DFT. rev-vdW-DF2 made the structures and vibrations, from starts that learned potentials proposed, and r²SCAN+rVV10, optB88-vdW and RPBE are single points on those structures. optB88-vdW is close kin to rev-vdW-DF2, so their agreement shows little, and RPBE has no dispersion, so it binds large fragments too weakly. A star marks what is adsorbed. Each fragment is alone in its cell on a clean face, where a film that grows is crowded and rough. Energies are electronic, with no zero-point energy unless they say so. The slab is Al32Co32, with its lowest 32 atoms held, in a cell of 0.91 nm² by 20 Å, with a dipole correction. Its k-mesh is 2×2 shifted for structures and 3×3 shifted for energies, which are extrapolated from a Gaussian smearing of 0.2 eV. Each energy had a search for lower electronic states. rev-vdW-DF2's also tested for a magnet, and the other methods have spin only where it found one. Free molecules and solids were relaxed in rev-vdW-DF2 too, in cells and meshes of their own, and each method has one cutoff for them and the slab. Atoms count as bonded within 1.22 times the sum of their covalent radii plus 0.1 Å, and hollows of different stacking aren't told apart. Wavenumbers are with the slab held still, so by the reduced mass the stretch of a bond to one of its atoms is too low, by up to about half where that atom is much the lighter.", "search": "The learned potential PET-MAD relaxed 112 starts, which were made by docking it at random sites. It then tried 96 changes to the lowest. Another learned potential relaxed 144 more starts. DFT relaxed 2 of the proposed structures.", "known_errors": ["Against 9 binding energies of H, O and small molecules on Ru, Rh and Ir, derived from measurements, the mean absolute error was 0.33 eV (29% of the mean size) in rev-vdW-DF2, 0.49 (43%) in r²SCAN+rVV10, 0.33 (29%) in optB88-vdW and 0.29 (25%) in RPBE. In rev-vdW-DF2, all of them were too strong. RPBE's error is mostly that of NH₃ and two alkanes, which it binds too weakly or not at all. In rev-vdW-DF2, 7 differences between them of over 0.2 eV (0.61 on average) were 25% off, and 100% had the right sign. So rev-vdW-DF2 missed our pass mark (0.2 eV and 25%, with differences under 50% off and 85% right in sign). Trends between faces are barely tested. No measured case had a halogen, a precursor or a large ligand, or was on Mo or a compound.", "No measured case had B, Si, P, a bare cluster or a C–C scission, and the error in an energy of formation grows with each atom.", "A random 75 early fragments were searched again, about three times as hard and from another seed. In rev-vdW-DF2 that found a state over 0.1 eV lower (3% of a mean formation energy) in 6 of them, by at most 0.8 eV. The larger ones among them had had about 50 to 65 starts on PET-MAD, where later ones have 112."], "first_starts_that_became_something_else_on_PET-MAD": {"chain-C6*": 2, "CCC(C)CC*": 1}, "formation_energy_eV": {"reaction": "6 CH4(g) → ring-C6* + 12 H2(g)", "rev-vdW-DF2": 11.51, "r²SCAN+rVV10": 12.38, "optB88-vdW": 11.75, "RPBE": 13.46, "range": "1.95 eV, 16% of their mean size (0.87 eV without RPBE)", "signs": "agree"}, "formation_energy_per_atom_eV": {"rev-vdW-DF2": 1.92, "r²SCAN+rVV10": 2.06, "optB88-vdW": 1.96, "RPBE": 2.24}, "in_rev-vdW-DF2": {"bonded": "C to 2 Al and 1 Co (×4); C to 1 Al and 2 Co (×2)", "bonds_to_the_slab_Å": {"C1–Co(s)": [1.92], "C1–Al(s)": [2.26, 2.29], "C2–Co(s)": [2.12, 2.13], "C2–Al(s)": [2.24], "C3–Co(s)": [1.92], "C3–Al(s)": [2.26, 2.29], "C4–Co(s)": [1.92], "C4–Al(s)": [2.26, 2.29], "C5–Co(s)": [2.12, 2.13], "C5–Al(s)": [2.24], "C6–Co(s)": [1.92], "C6–Al(s)": [2.26, 2.29]}, "own_bonds_Å": {"C1–C2": 1.4, "C2–C3": 1.4, "C3–C4": 1.44, "C4–C5": 1.4, "C1–C6": 1.44, "C5–C6": 1.4}, "bader_charge_e": -2.79, "bader_charges_e": {"C1": -0.5, "C2": -0.4, "C3": -0.5, "C4": -0.5, "C5": -0.4, "C6": -0.5}, "work_function_eV": {"clean": 5.0, "with_it": 4.87}, "d_band_centre_of_the_bonded_atoms_when_clean_eV": -0.72, "largest_move_of_a_slab_atom_Å": 0.42, "wavenumbers_cm-1": "168 202 257 336 363 404 468 482 546 589 627 823 923 996 1058 1150 1209 1268", "poses_and_their_eV_above_it_on_the_structures_mesh": [["C to 2 Al and 1 Co (×4); C to 1 Al and 2 Co (×2)", 0.0], ["C to 1 Co (×2); C to 2 Al and 1 Co (×2); C to 1 Al and 1 Co (×2)", 0.24]], "structure_Å": "C1 0.00 0.00 1.33; C2 0.16 1.39 1.33; C3 1.41 2.00 1.33; C4 2.59 1.17 1.33; C5 2.44 -0.22 1.33; C6 1.18 -0.83 1.33; Al(s) -0.38 -1.78 -0.06; Al(s) 1.30 0.59 -0.42; Co(s) -1.22 0.55 -0.05; Co(s) 0.49 2.97 -0.05; Al(s) 2.97 2.95 -0.06; Co(s) 3.82 0.62 -0.05; Co(s) 2.10 -1.80 -0.05"}, "run_times": ["a search for a fragment's poses with the learned potential PET-MAD (70 atoms): 257 s on 16 vCPUs (AMD EPYC).", "relaxations with a learned potential, and not DFT (70 atoms): 13 s on one shared H100.", "rev-vdW-DF2 relaxation of a slab, 3 runs (64 to 70 atoms): 17 to 35 s each on 16 vCPUs (AMD EPYC, Intel Xeon).", "rev-vdW-DF2 single point on a slab, with a search for lower electronic states, 3 runs (64 to 70 atoms): 13 to 245 s each on 16 vCPUs (AMD EPYC).", "r²SCAN+rVV10 single point on a slab, with a search for lower electronic states, 2 runs (64 to 70 atoms): 79 to 183 s each on 16 vCPUs (AMD EPYC, Intel Xeon).", "optB88-vdW single point on a slab, with a search for lower electronic states, 2 runs (64 to 70 atoms): 28 to 109 s each on 16 vCPUs (AMD EPYC, Intel Xeon).", "RPBE single point on a slab, with a search for lower electronic states, 2 runs (64 to 70 atoms): 27 to 47 s each on 16 vCPUs (AMD EPYC, Intel Xeon).", "rev-vdW-DF2 force constants of an adsorbate by finite differences in the DFT code (70 atoms): 274 s on 16 vCPUs (AMD EPYC)."]}